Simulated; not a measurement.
{"formula": "ZnGa3Al2", "space_group": "P-1", "property": "electric field gradients and quadrupole couplings", "method": {"name": "r²SCAN", "program": "dft", "known_error": "In our tests on 74 crystals, 83 quadrupole couplings of various elements lay typically 10% from the measured ones, and within 25% four times in five, though small ones can be far off."}, "notes": ["The gradients are for atoms at rest. Vzz is the tensor's principal value of largest size. A coupling is the size of eQVzz/h, for the isotope's tabulated quadrupole moment Q (Stone, IAEA, INDC(NDS)-0833, 2021). A site's number counts its element's sites in the structure's order.", "The remaining notes are on the crystal's structure and ground state.", "The crystal's structure is within 0.1 Å of space group C2/m."], "caution": "Some of these results are doubtful; see the notes after them.", "structure": {"cell": {"a": 3.07, "b": 4.485, "c": 7.478, "alpha": 92.49, "beta": 101.46, "gamma": 90.3}, "sites": [["Zn", "1a", 0, 0, 0], ["Ga", "1e", 0.5, 0.5, 0], ["Ga", "2i", 0.1574, 0.3311, 0.3225], ["Al", "2i", 0.342, 0.1679, 0.675]], "relaxed_in": "r²SCAN", "starting_structure": "a calculated one from the Alexandria database"}, "values": {"sites": {"Zn": {"Vzz_1e21_V_per_m2": -2.12, "asymmetry": 0.8, "isotope": "67Zn", "quadrupole_coupling_size_MHz": 6.24, "highest_NQR_line_MHz": 1.7}, "Ga1": {"Vzz_1e21_V_per_m2": -6.36, "asymmetry": 0.08, "isotope": "69Ga", "quadrupole_coupling_size_MHz": 26.3, "highest_NQR_line_MHz": 13.2}, "Ga2": {"Vzz_1e21_V_per_m2": -5.32, "asymmetry": 0.32, "isotope": "69Ga", "quadrupole_coupling_size_MHz": 22.0, "highest_NQR_line_MHz": 11.2}, "Al": {"Vzz_1e21_V_per_m2": -0.87, "asymmetry": 0.42, "Vzz_axis": "at 33° to its shortest bond (to Ga)", "isotope": "27Al", "quadrupole_coupling_size_MHz": 3.09, "highest_NQR_line_MHz": 0.898}}}, "ground_state": {"method": "r²SCAN", "program": "dft", "energy_above_hull_meV_per_atom": 113, "magnetic_order": "none"}, "notes_on_the_results": {"notes": ["By Löwdin's projections, Al's p orbital along the axis of Vzz holds 0.67 electrons, and the two across it 0.66 each on average. These counts move charge from anions to cations, so they compare only between sites with like neighbours, and to about 0.03 electron. In our tests an imbalance of under 0.2 electron followed the gradient poorly.", "At Zn, Ga1 and Ga2, a coarser mesh of k-points may change the gradient by up to a quarter, or by 0.04 × 10²¹ V/m² where it is small.", "Where the asymmetry is near 1, Vzz's sign and axis say little.", "The remaining notes are on the crystal's structure and ground state.", "Started from a learned potential's guess instead, DFT relaxes the crystal into another form, with space group P2/m and 16.40 Å³ per atom, which is 10 meV per atom lower, and which the energy above the hull doesn't count."]}, "run_times": {"this_property": ["r²SCAN single point with electric field gradients, 2 runs (6 atoms): 24 s (1,904 k-points) and 49 s (3,960 k-points) on 16 vCPUs (AMD EPYC).", "r²SCAN single point (6 atoms, 936 k-points): 16 s on 16 vCPUs (AMD EPYC).", "Together these used 24 vCPU-minutes."]}}